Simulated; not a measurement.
{"formula": "LaCr2Al20", "space_group": "Fd-3m", "property": "Bader charges", "method": {"name": "r²SCAN, with Bader's analysis of the density", "program": "our DFT code", "known_error": "In our tests on over 100 crystals, our DFT code's and VASP's mean charges of an element differed by 0.01 e in the median, and by about 0.3 e at most, in perchlorates, where our DFT code's match a calculation with all the electrons."}, "notes": ["Sites are numbered by element in the order of the structure's list, and are given only where an element's atoms differ by 0.05 e or more.", "A Bader charge is not an oxidation state: in a salt it's usually smaller, and in an alloy it also counts how the atoms share the space.", "Our own script averages the atoms' charges, and gives any maximum of the density on a bond between two like atoms of a non-metal or metalloid to those atoms.", "Electrons between the atoms, as in an electride, count as an atom's unless the density has a maximum there.", "The remaining notes are on the crystal's structure and ground state.", "r²SCAN puts the magnetic metals Cr, Fe and Co too low in energy beside many of their compounds, so one that has been made can seem unstable, most of all where that element is among its competing phases.", "r²SCAN can give a metal moments that are too large, or that the real one lacks, and can choose the wrong order."], "values": {"mean_charges_e": {"La": 1.06, "Cr": -1.4, "Al": 0.09}, "charges_of_unlike_sites_e": {"Al1": 0.03, "Al2": 0.16, "Al3": 0.06}, "mean_basin_volumes_Å3": {"La": 21.3, "Cr": 18.4, "Al": 15.9}}, "structure": {"origin_choice": 2, "cell": {"a": 14.443}, "sites": [["La", "8a", 0.125, 0.125, 0.125], ["Cr", "16d", 0.5, 0.5, 0.5], ["Al", "16c", 0, 0, 0], ["Al", "48f", 0.4894, 0.125, 0.125], ["Al", "96g", 0.0579, 0.0579, 0.3277]], "relaxed_in": "r²SCAN", "starting_structure": "a measured one from the Crystallography Open Database"}, "ground_state": {"method": "r²SCAN", "program": "our DFT code", "energy_above_hull_meV_per_atom": 4, "magnetic_order": "ferromagnetic"}, "run_times": {"this_property": ["Our DFT code, r²SCAN single point with Bader charges (46 atoms, 5×5×5 k-mesh, spin-polarised): 2.5 min on 16 vCPUs (AMD EPYC)."]}}